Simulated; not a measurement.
{"formula": "RbWF6", "space_group": "P-1", "property": "refractive index and optical absorption", "method": {"name": "r²SCAN+U by independent particles, moved to HSE06's gap, without excitons, local fields, phonons or spin–orbit coupling", "program": "dft", "known_error": "We have no test on magnets, and in our tests on 54 other crystals with direct gaps over 1.2 eV, it missed the refractive index measured below the gap by 3% on average."}, "notes": ["In a magnet one shift for all transitions is crude, and those within an ion's own shell, which colour many such crystals, are missing. If p, d or f levels of W form a band edge, spin–orbit coupling mixes them, which can brighten a weak or forbidden transition, though not one that parity forbids.", "Spin–orbit coupling, which is left out, may change the gap and this spectrum.", "The onsets share the error of HSE06's gap. In our one test on a magnet of a 4d or 5d metal HSE06's gap was about 2 eV wider than the measured one, and in 44 magnetic insulators of 3d metals it missed by 0.7 eV on average.", "Coordinates of k are in the reciprocal axes of the conventional cell.", "The remaining notes are on the crystal's structure and ground state.", "The gap in r²SCAN+U may be too narrow, but a U on Mo or W can also open a gap in a crystal that is really a metal.", "The magnetic orders were compared without spin–orbit coupling, which is strong on W, and can change which is lowest.", "r²SCAN+U can choose the wrong magnetic order, or give one to a crystal that really has none.", "A U can give moments to a compound with one d electron that really has none, as it does the metal SrVO₃, and VO₂, whose ions really pair.", "With a U, an order of the d orbitals can distort a crystal far more than it really does."], "caution": "Some of these results are doubtful; see the notes after them.", "structure": {"cell": {"a": 4.941, "b": 5.145, "c": 5.175, "alpha": 96.52, "beta": 96.18, "gamma": 97.03}, "sites": [["Rb", "1a", 0, 0, 0], ["W", "1h", 0.5, 0.5, 0.5], ["F", "2i", 0.1877, 0.5821, 0.2939], ["F", "2i", 0.3023, 0.1866, 0.5811], ["F", "2i", 0.4348, 0.7099, 0.8113]], "relaxed_in": "r²SCAN+U (U = 3 eV on W)", "starting_structure": "a calculated one, made by putting other elements into a structure from the Materials Project or the Crystallography Open Database and relaxing it with the learned potential PET-OMat"}, "values": {"refractive_index_at_long_wavelengths": 1.56, "electronic_permittivity": 2.44, "refractive_index_at_589_nm": 1.59, "refractive_index_at_589_nm_by_polarisation": {"at 28° from a": 1.57, "at 39° from b": 1.58, "at 57° from c": 1.6}, "birefringence_at_long_wavelengths": 0.023, "birefringence_at_589_nm": 0.021, "abbe_number": null, "onset_of_direct_absorption_at_1_per_μm_eV": 6.01, "onset_above_band_gap_eV": 3.96, "onset_of_direct_absorption_at_10_per_μm_eV": 6.25, "direct_absorption_at_589_nm_per_μm": 0.021, "efficiency_of_an_ideal_solar_cell_0.5_μm_thick_by_direct_absorption_percent": 0.9}, "ground_state": {"method": "r²SCAN+U", "program": "dft", "energy_above_hull_meV_per_atom": 0, "magnetic_order": "ferromagnetic", "kind_of_order_is_decided_in_this_method": false}, "notes_on_the_results": {"notes": ["Every transition is moved up by 0.05 eV, which makes the least direct gap 2.09 eV, as in HSE06. The band gap in HSE06 is 2.05 eV, and without phonons nothing is absorbed between the two.", "The transition across r²SCAN+U's least direct gap, at the zone-boundary point k = (0.5, −0.5, 0), is forbidden or nearly so: its Kane energy 2|p|²/m is under 0.01 eV. No transition at that point up to 3.0 eV higher has a mean Kane energy of 1 eV.", "Direct absorption that is under 1 per μm, but can still matter in a thick piece, begins at the least direct gap of 2.09 eV.", "The polarisations' onsets lie close together: their spread, from where one reaches 1 per μm to where all do, is 0.05 eV.", "Up to 9 eV, the mean ε₂, smoothed by 0.1 eV, has peaks of 3.7 at 6.8 eV and 1.6 at 8.0 eV.", "Light of 589 nm lies above the direct gap, so the index there is the real part of a complex one, which we haven't tested and which can change fast with the wavelength. The mean index rises by 0.0098 from 656 to 486 nm, for an Abbe number of 59.8, which doesn't count, since the crystal absorbs at or near those wavelengths.", "Sunlight (AM1.5G) offers 13.5 mA/cm² above the band gap of 2.05 eV, of which a film 500 nm thick on a mirror, with no reflection at its front, absorbs 0.6. With only the radiative loss of a perfect absorber with that gap, a film's efficiency would be 0.9%.", "The remaining notes are on the crystal's structure and ground state.", "The crystal's relaxation began in space group R-3 with 8 atoms in the primitive cell, and didn't keep that symmetry.", "The magnetic order is undecided, since the lowest states are too close to rank with confidence.", "The gap depends on the order: in r²SCAN+U and on the same k-points, another state, with opposed spins and no net moment, has a gap that is 0.09 eV wider."]}, "run_times": {"this_property": ["HSE06 single point with band energies, 2 runs (8 atoms, 54 k-points, bands at 6 k-points, spin-polarised): 34 to 35 s each on 16 vCPUs (Intel Xeon).", "PBEsol+U single point, 2 runs (8 atoms, 3×3×3 k-mesh, spin-polarised): 7 to 9 s each on 4 vCPUs (Intel Xeon).", "PBEsol+U search for the lowest filling of the orbitals (8 atoms, 3×3×3 k-mesh, spin-polarised, light settings): 50 s on 4 vCPUs (Intel Xeon).", "r²SCAN+U single point with independent-particle optics (8 atoms, 320 k-points, 160-point k-mesh for the optics, 65 bands, k·p interpolation between the k-points, spin-polarised): 26 s on 16 vCPUs (Intel Xeon).", "r²SCAN+U single point with independent-particle optics (8 atoms, 320 k-points, 1 k-point for the optics, 18 empty bands, spin-polarised): 55 s on 16 vCPUs (Intel Xeon).", "Together these used 44 vCPU-minutes."]}}